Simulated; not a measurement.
{"formula": "MgRhCu4", "space_group": "F-43m", "property": "relaxed structure and formation energy", "method": {"name": "r²SCAN", "program": "dft", "known_error": "On alloys and other crystals with few anions or none in our tests, it missed measured formation enthalpies by 0.05 eV per atom and volumes by 1.5% on average. Its competing phases and elements may have used any of our builds. Put on one zero, their energies agreed within 0.13 meV per atom in nine of ten, but about one magnetic run in fifty ended in another state."}, "notes": ["A learned potential took the relaxation's first steps, and DFT finished it. No distortion of lower symmetry was looked for, except any that an order of spins or orbitals brings, so the crystal may be unstable against one.", "The hull is built from a list of measured and predicted phases of these elements, in the same method. Most of those were relaxed by a learned potential and then loosely by DFT, which in a few left the potential's cell as it was.", "In our tests the cohesive energies of 22 transition metals missed by 0.4 eV per atom on average, and a compound carries its elements' errors in proportion.", "The states at the Fermi level are averaged over about 0.1 eV.", "The formation energy is relative to hcp Mg, fcc Rh and fcc Cu.", "Our list of phases has no other structure of this formula, so none was compared."], "structure": {"cell": {"a": 6.762}, "sites": [["Mg", "4a", 0, 0, 0], ["Rh", "4c", 0.25, 0.25, 0.25], ["Cu", "16e", 0.6249, 0.6249, 0.6249]], "relaxed_in": "r²SCAN", "before_relaxation": {"source": "a calculated one from the Alexandria database", "space_group": "F-43m", "cell": {"a": 6.848}, "sites": [["Mg", "4a", 0, 0, 0], ["Rh", "4c", 0.25, 0.25, 0.25], ["Cu", "16e", 0.6249, 0.6249, 0.6249]]}}, "values": {"formation_energy_eV_per_atom": -0.084, "energy_above_hull_meV_per_atom": 72, "cohesive_energy_eV_per_atom": 3.87, "band_gap_eV": 0.0, "states_at_fermi_level_per_eV_per_atom": 0.42, "unenhanced_sommerfeld_coefficient_mJ_per_K2_per_mol_of_atoms": 0.98, "density_g_per_cm3": 8.19, "volume_Å3_per_atom": 12.88, "magnetic_order": "none", "dimensions_of_bonding": 3, "is_polar": false, "nearest_neighbours_Å": {"Cu–Cu": 2.39, "Mg–Cu": 2.8, "Rh–Cu": 2.8}, "neighbours": {"Mg": "12 Cu at 2.80 Å and 4 Rh at 2.93 Å", "Rh": "12 Cu at 2.80 Å and 4 Mg at 2.93 Å", "Cu": "6 Cu at 2.39 Å, 3 Rh at 2.80 Å and 3 Mg at 2.80 Å [icosahedron]"}, "lowest_mixture_of_other_formulas": [{"formula": "Cu", "share_of_atoms": 0.667}, {"formula": "MgRh", "space_group": "Pm-3m", "share_of_atoms": 0.333, "formation_energy_eV_per_atom": -0.467, "structure_is_from": "the Materials Project"}], "energy_above_that_mixture_meV_per_atom": 72}, "notes_on_the_results": {"notes": ["No lower state came from starting with parallel or opposed spins."]}, "run_times": {"relaxation_and_ground_state": ["The learned potential PET-MAD, first guess at the structure, which DFT may not use (6 atoms): 13 s on 4 vCPUs (AMD EPYC).", "r²SCAN single point, 9 runs: from 7 s (6 atoms, 5×5×5 k-mesh, spin-polarised) to 37 s (12 atoms, 256 k-points, spin-polarised, light settings) on 4 vCPUs (AMD EPYC), summing to 2.1 min.", "r²SCAN relaxation (6 atoms, 8×8×8 k-mesh, 4 steps): 8 s on 4 vCPUs (AMD EPYC).", "r²SCAN single point with band energies (6 atoms, 8×8×8 k-mesh, bands at 108 k-points): 12 s on 4 vCPUs (AMD EPYC).", "Together these used 11 vCPU-minutes."]}}